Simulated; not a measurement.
{"formula": "Ba(O2)F3", "space_group": "P-1", "property": "refractive index and optical absorption", "method": {"name": "r²SCAN+rVV10 by independent particles, moved to HSE06's gap, without excitons, local fields, phonons or spin–orbit coupling", "program": "dft", "known_error": "We have no test on magnets, and in our tests on 54 other crystals with direct gaps over 1.2 eV, it missed the refractive index measured below the gap by 3% on average."}, "notes": ["In a magnet one shift for all transitions is crude, and those within an ion's own shell, which colour many such crystals, are missing. Local fields would lower the index and the absorption most for light polarised perpendicular to its layers. In our tests on four layered semiconductors, that index less the one within the layers was 0.2 to 0.6 too high, so a large birefringence may be half the real one, and a small one many times too small or of the wrong sign.", "Local fields, which are strong in an O–O pair, would lower the index most along its bond, and can halve the birefringence.", "The onsets share the error of HSE06's gap. We have no test on such magnets, and in our tests on 44 magnetic insulators of 3d metals HSE06 missed the measured gap by 0.7 eV on average.", "The remaining notes are on the crystal's structure and ground state.", "Where the moments lie on non-metals, the gap in r²SCAN+rVV10 can be far narrower than a hybrid functional's.", "r²SCAN+rVV10 can choose the wrong magnetic order, or give one to a crystal that really has none."], "values": {"refractive_index_at_long_wavelengths": 1.73, "electronic_permittivity": 2.98, "refractive_index_at_589_nm": 1.86, "refractive_index_at_589_nm_by_polarisation": {"at 34° from a": 1.5, "at 25° from c": 1.75, "at 8° from b": 2.26}, "birefringence_at_long_wavelengths": 0.536, "birefringence_at_589_nm": 0.76, "abbe_number": null, "onset_of_direct_absorption_at_1_per_μm_eV": 2.69, "onset_above_band_gap_eV": 0.01, "onset_of_direct_absorption_at_10_per_μm_eV": 2.93, "direct_absorption_at_589_nm_per_μm": 0, "efficiency_of_an_ideal_solar_cell_0.5_μm_thick_by_direct_absorption_percent": 8.9}, "structure": {"cell": {"a": 4.084, "b": 6.411, "c": 7.7, "alpha": 89.3, "beta": 97.71, "gamma": 90.39}, "sites": [["Ba", "2i", 0.2233, 0.2492, 0.3898], ["O", "2i", 0.1256, 0.2523, 0.9365], ["O", "2i", 0.287, 0.302, 0.8294], ["F", "2i", 0.2298, 0.6477, 0.4196], ["F", "2i", 0.2982, 0.0037, 0.6754], ["F", "2i", 0.3312, 0.5888, 0.828]], "relaxed_in": "r²SCAN+rVV10", "starting_structure": "a calculated one from the Alexandria database"}, "ground_state": {"method": "r²SCAN+rVV10", "program": "dft", "energy_above_hull_meV_per_atom": 60, "magnetic_order": "antiferromagnetic"}, "notes_on_the_results": {"notes": ["Every transition is moved up by 1.32 eV, which makes the least direct gap 2.69 eV, as in HSE06. That is also its band gap, to within 0.02 eV.", "The transition across r²SCAN+rVV10's least direct gap is forbidden or nearly so: its Kane energy 2|p|²/m is under 0.01 eV. No transition at that point up to 3.0 eV higher has a mean Kane energy of 1 eV.", "Some polarisation reaches 1 per μm at 2.69 eV, and at 2.81 eV all of them do, a spread of 0.12 eV. The first polarisation lies at 15° from b and the last at 50° from a, 89° apart.", "Up to 10 eV, the mean ε₂, smoothed by 0.1 eV, has peaks of 3.1 at 3.5 eV, 2.2 at 4.6 eV and 2.0 at 5.4 eV.", "The mean index rises by 0.1990 from 656 to 486 nm, for an Abbe number of 4.3, which doesn't count, since the crystal absorbs at or near those wavelengths.", "Sunlight (AM1.5G) offers 4.2 mA/cm² above the band gap of 2.68 eV, of which a film 500 nm thick on a mirror, with no reflection at its front, absorbs 4.1. With only the radiative loss of a perfect absorber with that gap, a film's efficiency would be 8.9%."]}, "run_times": {"this_property": ["HSE06 single point with band energies (24 atoms, 24 k-points, bands at 9 k-points, spin-polarised): 85 s on 16 vCPUs (AMD EPYC).", "r²SCAN+rVV10 single point with independent-particle optics (24 atoms, 96 k-points, 48-point k-mesh for the optics, 187 bands, k·p interpolation between the k-points, spin-polarised): 80 s on 16 vCPUs (AMD EPYC).", "r²SCAN+rVV10 single point with independent-particle optics (24 atoms, 96 k-points, 1 k-point for the optics, 53 empty bands, spin-polarised): 95 s on 16 vCPUs (AMD EPYC).", "Together these used 69 vCPU-minutes."]}}